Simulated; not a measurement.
{"material": "P-3m1 Sb₂Te(0001) on P6₃mc MoN(11-20)", "family": "joints between two conductors", "design": {"substrate": "MoN", "film": "Sb2Te", "fit": 1}, "method": "One abrupt interface between two stoichiometric slabs in vacuum, at 0 K, with the film strained to the substrate. Indices are on the axes of each space group's standard setting. Each crystal was relaxed beforehand in r²SCAN+rVV10 in VASP. The learned potential PET-MAD ranked its faces and endings, and with D3 chose the arrangement, and but for magnetic metals and some other magnets set the film's thinning and inner displacements and each slab's far face, which DFT holds as they are. r²SCAN+rVV10 in our DFT code (PAW, 480 eV, dipole correction) relaxed up to 6 Å on each side of the interface, and the same atoms of each slab alone, for up to three pairs of endings. The values are those of the pair with the highest work of separation less the cost of its two cuts, which is the potential's less what the bare slabs gain in DFT.", "check_against_measurements": {"summary": "The works were compared with published values for 30 pairs. The 6 pairs of solid elements, whose values rest on estimated surface energies, were 0.27 J/m² off (root mean square), but the 24 of a metal on a carbide, nitride or boride, mostly measured as liquid drops and then raised by 28% (the median by which the solid metals' calculated surface energies exceed their liquids' measured surface tensions), were 1.3 J/m² too high on average, and their differences hardly beat predicting none (1.15 against 1.26 J/m²). The work functions of 41 faces, nearly all of elements, were 0.31 eV off, and 0.11 eV too low on average. Works between other compounds, and the distance, are unchecked. About a fifth of the library was added after this comparison: most of its magnets, ordered alloys and semimetals, every crystal of over 24 atoms, and those with Pr, Nd or a noble gas.", "properties": {"work of separation": {"bar": "missed, with an error in a change of 1.18 J/m², against a bar of 0.45 and 1.44 for predicting no change", "least_change_taken_as_resolved": "1.45 J/m²"}, "contact potential": {"bar": "missed, with an error in a change of 0.41 eV, against a bar of 0.30 and 0.82 for predicting no change", "least_change_taken_as_resolved": "0.45 eV"}}}, "warnings": ["Nothing tests how far the two crystals would react in time, or whether this interface could be grown. Other faces, endings or oxygen contents can give very different values."], "caution": "Some of these results are doubtful; see the notes after them.", "substrate": {"formula": "MoN", "space_group": "P6_3mc", "lattice_lengths_A": [5.733, 5.733, 5.637], "face": "(11-20)", "cells_in_the_ending": 1, "outer_planes_before_relaxing": "Mo₄N₄, Mo₄N₄ at 1.5 Å, Mo₄N₄ at 3.0 Å", "on_the_relaxed_bare_face": "each element's outermost atom lies at a depth of 0.0 Å for N and 0.1 Å for Mo", "bare_work_function_eV": 4.12}, "film": {"formula": "Sb2Te", "space_group": "P-3m1", "lattice_lengths_A": [4.316, 4.316, 17.768], "face": "(0001)", "cells_in_the_ending": 1, "outer_planes_before_relaxing": "Te, Sb at 1.7 Å", "on_the_relaxed_bare_face": "each element's outermost atom lies at a depth of 0.0 Å for Te and 1.7 Å for Sb", "note": "The lattice lengths are the unstrained crystal's, and the bare levels the strained film's.", "bare_work_function_eV": 4.35}, "fit": "7 cells of Sb₂Te(0001) on 2 of MoN(11-20), with [1-540] along [0001], in 112.0 Å² and 223 atoms; the film is strained by +0.4% and −1.3% in the plane and +0.9% along its normal", "values": {"work_of_separation_J_per_m2": 1.61, "shortest_distance_across_A": 2.72, "contact_potential_eV": 0.24}, "standard_errors": {"contact_potential_eV": 0.07}, "definitions": {"work_of_separation_J_per_m2": "The energy to part the interface into two relaxed slabs, with the film still strained.", "shortest_distance_across_A": "The shortest distance between an atom of the substrate and one of the film.", "contact_potential_eV": "The film's work function less the substrate's, on the bare faces that join.", "standard_errors": "Rough allowances for tied endings, a field in a slab, charge in r²SCAN's bands or a semimetal's gap on the k-mesh. They aren't statistical, and leave out the method's own error."}, "search": ["the learned potential PET-MAD, with D3's dispersion, relaxed 128 placings of 6 pairs of endings, and has a work of separation of 1.71 J/m² for this one", "MoN ends, before relaxing and in one cell of its face, in Mo₄N₄, Mo₄N₄ at 1.5 Å, Mo₄N₄ at 3.0 Å", "Sb₂Te ends, before relaxing and in one cell of its face, in Te, Sb at 1.7 Å"], "other_endings": ["in the same DFT with MoN ending in Mo₄N₄, Mo₄N₄ at 1.4 Å, Mo₄N₄ at 2.9 Å and Sb₂Te ending in Sb, Sb at 1.5 Å, which ranks 0.21 J/m² behind: contact potential +0.17 eV and work of separation 1.42 J/m², with a bare work function of 4.13 eV for MoN, a bare work function of 4.30 eV for Sb₂Te and Sb–Mo nearest across (its joined cell's furthest atom, of Sb, moved 1.44 Å; less sure, for a rearranged joined cell)", "in the same DFT with Sb₂Te ending in Sb, Sb at 1.5 Å, which ranks 0.30 J/m² behind: contact potential +0.18 eV and work of separation 1.31 J/m², with a bare work function of 4.30 eV for Sb₂Te and Sb–Mo nearest across (its joined cell's furthest atom, of Sb, moved 0.48 Å)"], "bonding": "shortest distance across 2.72 Å (Te–Mo, the film's atom first); contacts within 1.17 times their covalent radii and 0.7 Å of both atoms' shortest: Te–Mo 12.5 per nm² at 2.72–3.01 Å, Sb–Mo 1.8 per nm² at 2.88 Å", "structure": {"cell_A": [[-11.274, 0.0, 0.0], [-5.637, -9.93, 0.0], [0.0, 0.0, 44.8]], "symbols": "Mo Mo Mo Mo N N N N Mo Mo N N N N Mo Mo Mo Mo Mo Mo N N N N Mo Mo N N N N Mo Mo Mo Mo Mo Mo N N N N Mo Mo N N N N Mo Mo Mo Mo Mo Mo N N N N Mo Mo N N N N Mo Mo Mo Mo Mo Mo N N N N Mo Mo N N N N Mo Mo Mo Mo Mo Mo N N N N Mo Mo N N N N Mo Mo Mo Mo Mo Mo N N N N Mo Mo N N N N Mo Mo Mo Mo Mo Mo N N N N Mo Mo N N N N Mo Mo Mo Mo Mo Mo N N N N Mo Mo N N N N Mo Mo Mo Mo Mo Mo N N N N Mo Mo N N N N Mo Mo Sb Sb Sb Sb Te Sb Te Sb Te Sb Sb Sb Sb Te Sb Te Sb Te Sb Sb Sb Sb Te Sb Te Sb Te Sb Sb Sb Sb Te Sb Te Sb Te Sb Sb Sb Sb Te Sb Te Sb Te Sb Sb Sb Sb Te Sb Te Sb Te Sb Sb Sb Sb Te Sb Te Sb Te", "substrate_atoms": 160, "positions_from_the_learned_potential_A": [[-8.46, -5.02, 7.41], [-5.64, -4.91, 7.41], [-5.64, -0.01, 7.42], [-14.1, -9.93, 7.42], [-9.9, -1.52, 7.2], [-7.09, -8.42, 7.2], [-9.85, -6.49, 7.2], [-7.03, -3.45, 7.2], [-8.45, -2.48, 8.29], [-11.26, -7.46, 8.29], [-6.99, -5.83, 8.61], [-9.81, -4.11, 8.62], [-7.05, -0.87, 8.63], [-9.87, -9.07, 8.63], [-8.45, -7.42, 8.66], [-11.27, -2.51, 8.66], [-14.08, -9.9, 10.08], [-5.62, -0.03, 10.07], [-11.28, -4.87, 10.06], [-8.46, -5.07, 10.07], [-9.99, -6.64, 10.01], [-7.17, -3.3, 10.01], [-9.8, -1.67, 10.01], [-6.98, -8.26, 10.01], [-8.46, -7.41, 11.33], [-11.28, -2.53, 11.32], [-7.0, -0.82, 11.48], [-9.83, -9.11, 11.48], [-7.02, -5.79, 11.47], [-9.84, -4.14, 11.47], [-8.46, -2.42, 11.57], [-11.28, -7.51, 11.57], [-8.48, -4.97, 12.91], [-5.66, -4.97, 12.91], [-11.26, -9.8, 12.91], [-8.45, -0.13, 12.91], [-10.0, -1.66, 12.91], [-7.18, -8.28, 12.91], [-9.82, -6.62, 12.91], [-7.0, -3.31, 12.91], [-8.45, -2.42, 14.23], [-11.26, -7.51, 14.23], [-7.0, -5.79, 14.34], [-9.82, -4.14, 14.34], [-7.0, -0.83, 14.34], [-9.82, -9.1, 14.34], [-8.45, -7.38, 14.46], [-11.26, -2.55, 14.46], [-8.45, -0.09, 15.8], [-11.26, -9.85, 15.8], [-11.27, -4.82, 15.77], [-8.45, -5.11, 15.78], [-9.99, -6.61, 15.75], [-7.17, -3.32, 15.76], [-9.88, -1.65, 15.76], [-7.06, -8.28, 15.76], [-8.46, -7.36, 17.13], [-11.28, -2.57, 17.14], [-6.99, -0.84, 17.18], [-9.8, -9.09, 17.19], [-6.97, -5.81, 17.17], [-9.79, -4.12, 17.17], [-8.47, -2.37, 17.23], [-11.28, -7.56, 17.23], [-8.45, -5.05, 18.67], [-5.63, -4.88, 18.69], [-11.25, -9.83, 18.67], [-8.43, -0.1, 18.67], [-9.95, -1.63, 18.6], [-7.12, -8.31, 18.59], [-9.9, -6.59, 18.59], [-7.08, -3.33, 18.59], [-8.44, -2.43, 19.92], [-11.24, -7.51, 19.93], [-7.01, -5.86, 19.91], [-9.83, -4.08, 19.93], [-6.99, -0.92, 19.92], [-9.81, -9.04, 19.92], [-8.43, -7.38, 19.96], [-11.25, -2.54, 19.96], [-14.1, -5.02, 7.41], [-11.28, -4.91, 7.41], [-11.28, -0.01, 7.42], [-8.46, -9.93, 7.42], [-4.26, -1.52, 7.2], [-12.72, -8.42, 7.2], [-4.21, -6.49, 7.2], [-12.67, -3.45, 7.2], [-2.81, -2.48, 8.29], [-5.62, -7.46, 8.29], [-12.63, -5.83, 8.61], [-4.18, -4.11, 8.62], [-1.42, -0.87, 8.63], [-15.51, -9.07, 8.63], [-14.09, -7.42, 8.66], [-5.64, -2.51, 8.66], [-8.44, -9.9, 10.08], [-11.26, -0.03, 10.07], [-5.64, -4.87, 10.06], [-14.1, -5.07, 10.07], [-4.36, -6.64, 10.01], [-12.81, -3.3, 10.01], [-4.16, -1.67, 10.01], [-12.62, -8.26, 10.01], [-14.09, -7.41, 11.33], [-5.64, -2.53, 11.32], [-1.37, -0.82, 11.48], [-15.46, -9.11, 11.48], [-12.66, -5.79, 11.47], [-4.2, -4.14, 11.47], [-2.82, -2.42, 11.57], [-5.64, -7.51, 11.57], [-2.84, -4.97, 12.91], [-11.3, -4.97, 12.91], [-5.63, -9.8, 12.91], [-2.81, -0.13, 12.91], [-4.36, -1.66, 12.91], [-12.81, -8.28, 12.91], [-4.18, -6.62, 12.91], [-12.64, -3.31, 12.91], [-2.81, -2.42, 14.23], [-5.63, -7.51, 14.23], [-12.64, -5.79, 14.34], [-4.18, -4.14, 14.34], [-1.36, -0.83, 14.34], [-15.46, -9.1, 14.34], [-14.08, -7.38, 14.46], [-5.63, -2.55, 14.46], [-2.81, -0.09, 15.8], [-5.63, -9.84, 15.8], [-5.63, -4.82, 15.77], [-14.09, -5.1, 15.77], [-4.35, -6.61, 15.75], [-12.81, -3.31, 15.76], [-4.23, -1.65, 15.76], [-12.69, -8.28, 15.76], [-14.1, -7.36, 17.13], [-5.65, -2.57, 17.14], [-1.35, -0.84, 17.19], [-15.44, -9.09, 17.18], [-12.61, -5.81, 17.17], [-4.16, -4.12, 17.18], [-2.83, -2.37, 17.24], [-5.65, -7.56, 17.22], [-14.08, -5.05, 18.66], [-11.26, -4.87, 18.67], [-5.61, -9.82, 18.67], [-2.8, -0.1, 18.68], [-4.3, -1.64, 18.62], [-12.75, -8.31, 18.6], [-4.26, -6.59, 18.57], [-12.72, -3.33, 18.6], [-2.8, -2.43, 19.92], [-5.63, -7.49, 19.92], [-12.62, -5.86, 19.9], [-4.18, -4.07, 19.93], [-1.36, -0.89, 19.95], [-15.44, -9.02, 19.91], [-14.07, -7.36, 19.93], [-5.63, -2.57, 19.99], [-9.46, -0.75, 37.6], [-11.07, -2.64, 36.08], [-0.59, -0.29, 33.76], [-9.43, -0.76, 32.24], [-11.06, -2.64, 29.65], [-0.59, -0.28, 27.95], [-9.41, -0.79, 26.03], [-10.96, -2.72, 24.22], [-9.86, -1.19, 22.01], [-10.27, -5.0, 37.6], [-11.87, -6.9, 36.08], [-12.67, -4.54, 33.76], [-10.24, -5.02, 32.24], [-11.87, -6.9, 29.65], [-12.67, -4.54, 27.95], [-10.14, -5.05, 26.1], [-11.71, -7.0, 24.13], [-12.61, -3.88, 22.09], [-2.22, -2.17, 37.6], [-3.82, -4.06, 36.08], [-4.62, -1.71, 33.76], [-2.19, -2.18, 32.24], [-3.82, -4.06, 29.65], [-4.62, -1.7, 27.95], [-2.19, -2.09, 25.89], [-3.72, -3.49, 23.89], [-4.21, -1.27, 22.13], [-14.29, -6.42, 37.6], [-15.9, -8.32, 36.08], [-5.42, -5.96, 33.76], [-14.27, -6.44, 32.24], [-15.9, -8.32, 29.65], [-5.42, -5.95, 27.95], [-14.34, -6.45, 25.96], [-15.76, -8.08, 23.91], [-4.2, -6.13, 21.93], [-6.24, -3.58, 37.6], [-7.85, -5.48, 36.08], [-8.64, -3.13, 33.76], [-6.21, -3.6, 32.24], [-7.84, -5.48, 29.65], [-8.64, -3.12, 27.95], [-6.2, -3.51, 25.94], [-6.97, -6.59, 23.78], [-7.11, -3.65, 22.07], [-7.05, -7.84, 37.6], [-8.65, -9.74, 36.08], [-9.45, -7.38, 33.76], [-7.02, -7.85, 32.24], [-8.65, -9.74, 29.65], [-9.45, -7.37, 27.95], [-7.12, -7.9, 26.26], [-7.08, -8.85, 22.0], [-9.83, -6.19, 22.02], [-11.07, -9.26, 37.6], [-7.04, -1.22, 36.08], [-13.48, -8.8, 33.76], [-11.04, -9.27, 32.24], [-7.04, -1.23, 29.65], [-13.47, -8.79, 27.95], [-11.03, -9.23, 25.88], [-7.09, -1.47, 24.04], [-12.7, -8.7, 22.02]], "relaxed_positions_A": [[-8.46, -5.02, 7.41], [-5.64, -4.91, 7.41], [-5.64, -0.01, 7.42], [-14.1, -9.93, 7.42], [-9.9, -1.52, 7.2], [-7.09, -8.42, 7.2], [-9.85, -6.49, 7.2], [-7.03, -3.45, 7.2], [-8.45, -2.48, 8.29], [-11.26, -7.46, 8.29], [-6.99, -5.83, 8.61], [-9.81, -4.11, 8.62], [-7.05, -0.87, 8.63], [-9.87, -9.07, 8.63], [-8.45, -7.42, 8.66], [-11.27, -2.51, 8.66], [-14.08, -9.9, 10.08], [-5.62, -0.03, 10.07], [-11.28, -4.87, 10.06], [-8.46, -5.07, 10.07], [-9.99, -6.64, 10.01], [-7.17, -3.3, 10.01], [-9.8, -1.67, 10.01], [-6.98, -8.26, 10.01], [-8.46, -7.41, 11.33], [-11.28, -2.53, 11.32], [-7.0, -0.82, 11.48], [-9.83, -9.11, 11.48], [-7.02, -5.79, 11.47], [-9.84, -4.14, 11.47], [-8.46, -2.42, 11.57], [-11.28, -7.51, 11.57], [-8.48, -4.97, 12.91], [-5.66, -4.97, 12.91], [-11.26, -9.8, 12.91], [-8.45, -0.13, 12.91], [-10.0, -1.66, 12.91], [-7.18, -8.28, 12.91], [-9.82, -6.62, 12.91], [-7.0, -3.31, 12.91], [-8.45, -2.42, 14.23], [-11.26, -7.51, 14.23], [-7.0, -5.79, 14.34], [-9.82, -4.14, 14.34], [-7.0, -0.83, 14.34], [-9.82, -9.1, 14.34], [-8.45, -7.38, 14.46], [-11.26, -2.55, 14.46], [-8.48, -0.04, 15.75], [-11.3, -9.89, 15.77], [-11.27, -4.82, 15.76], [-8.45, -5.12, 15.78], [-10.0, -6.63, 15.77], [-7.18, -3.31, 15.77], [-9.85, -1.65, 15.75], [-7.02, -8.27, 15.75], [-8.44, -7.37, 17.16], [-11.25, -2.55, 17.14], [-7.0, -0.83, 17.18], [-9.79, -9.11, 17.18], [-6.97, -5.81, 17.18], [-9.8, -4.12, 17.17], [-8.44, -2.38, 17.28], [-11.26, -7.57, 17.28], [-8.47, -5.03, 18.62], [-5.65, -4.89, 18.64], [-11.22, -9.83, 18.65], [-8.41, -0.12, 18.67], [-9.95, -1.62, 18.62], [-7.12, -8.31, 18.62], [-9.91, -6.58, 18.58], [-7.08, -3.33, 18.6], [-8.44, -2.42, 19.93], [-11.23, -7.52, 19.93], [-7.0, -5.88, 19.86], [-9.82, -4.06, 19.87], [-6.95, -0.93, 19.88], [-9.77, -9.0, 19.86], [-8.42, -7.34, 19.98], [-11.23, -2.59, 19.99], [-14.1, -5.02, 7.41], [-11.28, -4.91, 7.41], [-11.28, -0.01, 7.42], [-8.46, -9.93, 7.42], [-4.26, -1.52, 7.2], [-12.72, -8.42, 7.2], [-4.21, -6.49, 7.2], [-12.67, -3.45, 7.2], [-2.81, -2.48, 8.29], [-5.62, -7.46, 8.29], [-12.63, -5.83, 8.61], [-4.18, -4.11, 8.62], [-1.42, -0.87, 8.63], [-15.51, -9.07, 8.63], [-14.09, -7.42, 8.66], [-5.64, -2.51, 8.66], [-8.44, -9.9, 10.08], [-11.26, -0.03, 10.07], [-5.64, -4.87, 10.06], [-14.1, -5.07, 10.07], [-4.36, -6.64, 10.01], [-12.81, -3.3, 10.01], [-4.16, -1.67, 10.01], [-12.62, -8.26, 10.01], [-14.09, -7.41, 11.33], [-5.64, -2.53, 11.32], [-1.37, -0.82, 11.48], [-15.46, -9.11, 11.48], [-12.66, -5.79, 11.47], [-4.2, -4.14, 11.47], [-2.82, -2.42, 11.57], [-5.64, -7.51, 11.57], [-2.84, -4.97, 12.91], [-11.3, -4.97, 12.91], [-5.63, -9.8, 12.91], [-2.81, -0.13, 12.91], [-4.36, -1.66, 12.91], [-12.81, -8.28, 12.91], [-4.18, -6.62, 12.91], [-12.64, -3.31, 12.91], [-2.81, -2.42, 14.23], [-5.63, -7.51, 14.23], [-12.64, -5.79, 14.34], [-4.18, -4.14, 14.34], [-1.36, -0.83, 14.34], [-15.46, -9.1, 14.34], [-14.08, -7.38, 14.46], [-5.63, -2.55, 14.46], [-2.84, -0.04, 15.75], [-5.67, -9.89, 15.77], [-5.63, -4.82, 15.77], [-14.08, -5.11, 15.78], [-4.36, -6.63, 15.77], [-12.82, -3.31, 15.77], [-4.21, -1.65, 15.75], [-12.66, -8.28, 15.75], [-14.08, -7.38, 17.16], [-5.62, -2.55, 17.15], [-1.35, -0.83, 17.19], [-15.44, -9.11, 17.18], [-12.61, -5.81, 17.17], [-4.16, -4.11, 17.18], [-2.8, -2.37, 17.29], [-5.62, -7.56, 17.28], [-14.1, -5.03, 18.6], [-11.29, -4.9, 18.64], [-5.59, -9.81, 18.67], [-2.77, -0.12, 18.68], [-4.29, -1.63, 18.62], [-12.75, -8.33, 18.61], [-4.26, -6.59, 18.58], [-12.72, -3.33, 18.61], [-2.79, -2.4, 19.93], [-5.62, -7.5, 19.93], [-12.62, -5.89, 19.84], [-4.16, -4.05, 19.89], [-1.33, -0.92, 19.9], [-15.41, -9.0, 19.87], [-14.05, -7.34, 19.94], [-5.6, -2.59, 20.01], [-9.47, -0.7, 37.64], [-11.08, -2.59, 36.12], [-0.6, -0.24, 33.8], [-9.44, -0.71, 32.28], [-11.08, -2.6, 29.69], [-0.6, -0.23, 27.99], [-9.46, -0.74, 26.11], [-10.96, -2.67, 24.27], [-9.84, -1.18, 22.02], [-10.28, -4.96, 37.64], [-11.88, -6.85, 36.12], [-12.68, -4.5, 33.8], [-10.25, -4.97, 32.28], [-11.88, -6.85, 29.69], [-12.68, -4.49, 27.99], [-10.12, -5.0, 26.08], [-11.72, -7.0, 24.15], [-12.61, -3.88, 22.11], [-2.23, -2.12, 37.64], [-3.83, -4.01, 36.12], [-4.63, -1.66, 33.8], [-2.2, -2.13, 32.28], [-3.83, -4.01, 29.69], [-4.63, -1.65, 27.99], [-2.19, -2.0, 25.92], [-3.7, -3.48, 23.96], [-4.25, -1.28, 22.16], [-14.31, -6.37, 37.64], [-15.91, -8.27, 36.12], [-5.43, -5.91, 33.8], [-14.28, -6.39, 32.28], [-15.91, -8.27, 29.69], [-5.43, -5.91, 27.99], [-14.3, -6.37, 25.99], [-15.81, -7.96, 23.9], [-4.18, -6.06, 21.88], [-6.25, -3.54, 37.64], [-7.86, -5.43, 36.12], [-8.65, -3.08, 33.8], [-6.22, -3.55, 32.28], [-7.85, -5.43, 29.69], [-8.65, -3.07, 27.99], [-6.2, -3.48, 25.96], [-7.0, -6.52, 23.88], [-7.09, -3.69, 22.04], [-7.06, -7.79, 37.64], [-8.66, -9.69, 36.12], [-9.46, -7.33, 33.8], [-7.03, -7.81, 32.28], [-8.66, -9.69, 29.69], [-9.46, -7.32, 27.99], [-7.11, -7.9, 26.33], [-7.05, -8.78, 22.08], [-9.85, -6.17, 22.02], [-11.08, -9.21, 37.64], [-7.05, -1.18, 36.12], [-13.49, -8.75, 33.8], [-11.06, -9.23, 32.28], [-7.05, -1.18, 29.69], [-13.48, -8.74, 27.99], [-11.02, -9.2, 25.91], [-7.07, -1.52, 23.97], [-12.68, -8.7, 22.01]], "largest_force_eV_per_A": 0.078}, "notes_on_the_results": {"warnings": ["Sb₂Te has few states at its Fermi level, which its faces, strain or doping can therefore move, and it's calculated without spin–orbit coupling. On this k-mesh its slab shows a gap of 0.15 eV, within which that level is unsure, and the standard errors allow half of it.", "The joined cell has rearranged, moving an atom of Sb in Sb₂Te by 2.7 Å, and another search could end elsewhere.", "The crystals have begun to react or mix, and the values include that. These atoms have lost at least half of their shortest bonds to their own crystal, and are bonded to the other: 1 Sb of Sb₂Te (from Te to Mo)."]}, "run_times": ["structure search with the learned potential PET-MAD and D3 (223 atoms): 1,003 s on 16 vCPUs (AMD EPYC).", "r²SCAN+rVV10 relaxation of a slab in our DFT code, 7 runs (63 to 223 atoms): 29 to 2,634 s each on 16 vCPUs (AMD EPYC).", "r²SCAN+rVV10 single point of a slab in our DFT code, 5 runs (160 to 223 atoms): 127 to 1,135 s each on 60 vCPUs (AMD EPYC, Intel Xeon).", "r²SCAN+rVV10 single point of a slab in our DFT code, 2 runs (63 atoms): 47 to 96 s each on 16 vCPUs (AMD EPYC)."]}